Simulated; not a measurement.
{"formula": "Rb4V6O12(TeO6)(TeO3)2", "space_group": "R-3c", "property": "orbital make-up of the electronic states", "method": {"name": "r²SCAN, with Löwdin's projections of the states", "program": "our DFT code", "known_error": "In our tests on 61 crystals, our DFT code and VASP agreed within 0.05 eV on a centre and 1 point on a share nine times in ten, but another choice of orbitals often changes a share by 10 to 60% of itself, and typically moves a centre by 0.1 eV, or by 0.3 for an early metal's d and 0.7 for a metal's p."}, "notes": ["Our DFT code projects the states on free atoms' orbitals, made orthogonal by Löwdin's method, and our own script averages over energy, so counts and shares are approximate.", "A shell's centre is the mean energy of the middle 80% of its filled states, over all its element's atoms, and its marks are the means around their 10% and 90% points. Its count includes its share of the bonds, so a formally empty shell has one too.", "What a shell has below the lowest energy that is counted, as in the 2s bands of N, O and F, is left out, so its count can be short.", "Energies are from the valence-band top, and states are counted down to −12 eV, or −17 for Rb 4p and Te 5s. A shell may have gaps between its marks, so its centre is a mean and needn't be a level. Weight in a distant band can pull a mark far out, and the centre too.", "The shares of the highest filled and the lowest empty state are means over any states that are degenerate with them. Those within 0.3 eV can differ, since a flatter band nearby can outweigh that state.", "The rest of the states lies in shells that aren't named, such as most elements' outer s, or in no orbital, as between the atoms. Most metals' empty p shells aren't projected on, so their neighbours' counts and shares take in part of that weight.", "These states are calculated without spin–orbit coupling, which would split Rb 4p and Te 5p.", "The remaining notes are on the crystal's structure and ground state.", "In a chromate or an alkali metal's vanadate, the gap in r²SCAN can be too wide, as four were by 15 to 23% in our tests."], "structure": {"cell": {"a": 9.734, "c": 44.521}, "sites": [["Rb", "6b", 0, 0, 0], ["Rb", "18e", 0.4049, 0, 0.25], ["V", "36f", 0.0242, 0.299, 0.7957], ["Te", "6a", 0, 0, 0.25], ["Te", "12c", 0, 0, 0.1508], ["O", "36f", 0.0098, 0.1636, 0.3749], ["O", "36f", 0.0158, 0.2507, 0.6693], ["O", "36f", 0.0493, 0.2475, 0.4476], ["O", "36f", 0.0902, 0.1836, 0.2753]], "relaxed_in": "r²SCAN", "starting_structure": "a measured one from the Crystallography Open Database"}, "values": {"filled_shells": {"Rb 4p": {"electrons_per_atom": 6.0, "centre_eV": -8.17, "lower_mark_eV": -8.7, "upper_mark_eV": -8.0}, "V 3d": {"electrons_per_atom": 3.0, "centre_eV": -2.9, "lower_mark_eV": -4.7, "upper_mark_eV": -1.7}, "Te 5s": {"electrons_per_atom": 1.2, "centre_eV": -8.33, "lower_mark_eV": -9.9, "upper_mark_eV": -0.6}, "Te 5p": {"electrons_per_atom": 1.5, "centre_eV": -4.92, "lower_mark_eV": -6.1, "upper_mark_eV": -1.4}, "O 2p": {"electrons_per_atom": 4.8, "centre_eV": -2.22, "lower_mark_eV": -4.8, "upper_mark_eV": -0.6}}, "shares_within_0.3_eV_of_the_valence_band_top_percent": {"O 2p": 83, "Te 5s": 6, "Te 5p": 4, "V 3d": 4, "the rest": 2}, "shares_within_0.3_eV_of_the_conduction_band_bottom_percent": {"V 3d": 43, "O 2p": 32, "Te 5s": 16, "Te 5p": 1, "the rest": 8}, "shares_of_the_highest_filled_state_percent": {"O 2p": 72, "Te 5s": 11, "Te 5p": 8, "V 3d": 6, "the rest": 3}, "shares_of_the_lowest_empty_state_percent": {"V 3d": 45, "O 2p": 31, "Te 5s": 16, "the rest": 9}}, "ground_state": {"method": "r²SCAN", "program": "our DFT code", "energy_above_hull_meV_per_atom": 0, "magnetic_order": "none"}, "notes_on_the_results": {"notes": ["The highest energy at which Rb 4p holds most of the states is −7.94 eV, and the next band begins 1.80 eV above that."]}, "run_times": {"this_property": ["Our DFT code, r²SCAN single point with density of states (74 atoms, 3×3×3 k-mesh, 7×7×7 k-mesh for the density of states): 8.8 min on 16 vCPUs (Intel Xeon)."]}}